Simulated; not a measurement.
{"material": "amorphous B₀.₆Al₀.₄O₁.₅ on monolayer WSe₂", "family": "amorphous insulators on monolayer channels", "design": {"channel": "WSe2", "host": "B", "guest": "Al", "share": 0.4, "nitrogen": 0}, "what": "one cell of amorphous B₀.₆Al₀.₄O₁.₅", "formula": "Al20B30O75", "method": "Quenched from the melt with the learned potential PET-MAD, which also gave the vibrations, and relaxed with its cell in r²SCAN (our DFT code). The gap with vibrations is from one snapshot, so its difference from the gap at rest is noisy. A gap is at Γ. It passes over one filled level for every 20 anions, and up to as many empty ones that are spread over fewer than ten atoms. The optical permittivity is from r²SCAN in VASP.", "check_against_measurements": {"summary": "This method failed its check, against 20 barriers for holes by photoemission on MoS₂ and WS₂ of one or more layers. A change of insulator was 1.31 eV off (root mean square), where 0.5 was allowed and predicting no change gives 1.28. The values were 1.0 eV off, and the worst, one each of TiO₂ and ZnO, 2.5 eV. Three changes of channel on silica were 0.95 eV off, against 0.57. Six conduction edges by internal photoemission were from 0.4 eV too low to 1.4 eV too high. These figures are from before hydrogen was tethered to the anions in the melt. The channel's gap, which the barrier for electrons subtracts, is unchecked, as are the density, the permittivity and the bonds.", "properties": {}}, "caveats": ["By our own rule, a cell is partly crystallised if its cations' strongest Bragg peak is over half a perfect crystal's. Glassy ones have 0.15 to 0.4 of it, and some lie between.", "The hybrid's gaps of these glasses can miss those of real films by about 2 eV either way. Silica's is 9.9 eV against a measured 8.9 (Afanas'ev and Stesmans, 2000)."], "quench_ps": 13.8, "partly_crystallised": false, "density_g_cm3": 2.204, "optical_permittivity_zz": 2.25, "gap_ev": {"r2scan": 5.573, "hse06": 6.701, "dielectric_dependent_pbe0": 9.454, "dielectric_dependent_pbe0_with_vibrations": 9.19}, "cations": {"Al": {"anions_around": 4.35, "median_bond_angstrom": 1.805}, "B": {"anions_around": 3.1, "median_bond_angstrom": 1.374}}, "largest_force_left_ev_angstrom": 0.042, "structure_from_learned_potential": {"lattice_angstrom": [[11.673, 0.0, 0.0], [0.0, 11.673, 0.0], [0.0, 0.0, 11.673]], "sites_fractional": [["Al", 0.9545, 0.1112, 0.6493], ["O", 0.2287, 0.1945, 0.5134], ["O", 0.825, 0.7641, 0.3372], ["O", 0.7546, 0.4051, 0.6188], ["B", 0.6909, 0.1722, 0.1049], ["Al", 0.8612, 0.9007, 0.8133], ["O", 0.3289, 0.2855, 0.7055], ["B", 0.7958, 0.8748, 0.299], ["B", 0.8704, 0.2641, 0.0503], ["B", 0.9066, 0.0436, 0.4178], ["B", 0.4241, 0.516, 0.1067], ["O", 0.9143, 0.2467, 0.1588], ["O", 0.6362, 0.0942, 0.7218], ["O", 0.1297, 0.3907, 0.5291], ["O", 0.369, 0.7324, 0.7772], ["Al", 0.6124, 0.9545, 0.2115], ["B", 0.427, 0.7548, 0.3562], ["O", 0.2179, 0.1121, 0.8237], ["Al", 0.0738, 0.9932, 0.1198], ["B", 0.628, 0.3881, 0.8721], ["O", 0.1518, 0.3329, 0.1322], ["B", 0.8319, 0.3328, 0.6606], ["O", 0.934, 0.3134, 0.9674], ["O", 0.3105, 0.766, 0.3677], ["O", 0.9163, 0.0067, 0.0939], ["O", 0.1073, 0.8721, 0.2152], ["O", 0.3085, 0.4613, 0.1428], ["B", 0.3998, 0.9389, 0.5489], ["O", 0.3634, 0.2883, 0.9219], ["O", 0.6159, 0.3499, 0.4769], ["B", 0.1266, 0.4531, 0.8784], ["O", 0.4103, 0.2547, 0.1777], ["O", 0.8707, 0.6678, 0.9433], ["B", 0.0391, 0.7768, 0.1785], ["O", 0.1703, 0.4742, 0.9876], ["O", 0.6685, 0.7677, 0.5597], ["O", 0.4461, 0.7654, 0.9598], ["O", 0.1389, 0.9623, 0.993], ["O", 0.6839, 0.9131, 0.3455], ["Al", 0.1302, 0.9382, 0.8473], ["B", 0.3021, 0.1153, 0.4787], ["O", 0.4969, 0.0681, 0.2415], ["O", 0.5837, 0.2967, 0.9068], ["B", 0.1248, 0.1276, 0.7603], ["Al", 0.5812, 0.8376, 0.9465], ["B", 0.8566, 0.8983, 0.0874], ["B", 0.5149, 0.1968, 0.2186], ["Al", 0.4769, 0.2969, 0.0269], ["Al", 0.4519, 0.77, 0.123], ["B", 0.2222, 0.7342, 0.0476], ["O", 0.8361, 0.038, 0.7317], ["O", 0.5767, 0.199, 0.1027], ["O", 0.2552, 0.7013, 0.9413], ["O", 0.368, 0.1343, 0.382], ["O", 0.459, 0.0805, 0.8212], ["O", 0.8855, 0.2475, 0.5894], ["Al", 0.6046, 0.6385, 0.4989], ["O", 0.4443, 0.5029, 0.8019], ["O", 0.292, 0.786, 0.1252], ["B", 0.6908, 0.7591, 0.6822], ["Al", 0.352, 0.3664, 0.2678], ["O", 0.4956, 0.9467, 0.4847], ["O", 0.0114, 0.4523, 0.8496], ["O", 0.4441, 0.6215, 0.1378], ["O", 0.2337, 0.8823, 0.7594], ["Al", 0.3447, 0.4, 0.8102], ["Al", 0.8819, 0.0953, 0.2188], ["O", 0.6062, 0.9416, 0.8465], ["Al", 0.6369, 0.9061, 0.4901], ["B", 0.3258, 0.8264, 0.7192], ["O", 0.77, 0.8816, 0.1737], ["O", 0.3917, 0.8526, 0.6268], ["O", 0.7838, 0.8103, 0.7271], ["O", 0.8645, 0.3278, 0.7746], ["B", 0.2074, 0.4214, 0.0848], ["O", 0.4674, 0.4122, 0.3486], ["B", 0.5527, 0.3388, 0.3777], ["O", 0.5852, 0.5219, 0.5981], ["B", 0.7273, 0.0419, 0.6711], ["Al", 0.0612, 0.2563, 0.2175], ["O", 0.5547, 0.889, 0.0865], ["B", 0.9035, 0.6827, 0.3108], ["B", 0.7807, 0.7373, 0.9573], ["O", 0.7138, 0.5379, 0.4524], ["O", 0.8753, 0.1499, 0.3702], ["B", 0.3586, 0.7302, 0.8915], ["O", 0.6723, 0.4774, 0.8306], ["Al", 0.2005, 0.2943, 0.6198], ["Al", 0.3519, 0.1783, 0.8144], ["O", 0.7245, 0.9996, 0.5654], ["Al", 0.2544, 0.852, 0.2612], ["O", 0.8868, 0.9648, 0.3274], ["Al", 0.9934, 0.7474, 0.9674], ["O", 0.0448, 0.3028, 0.3649], ["O", 0.7246, 0.0914, 0.1815], ["O", 0.5787, 0.2466, 0.3073], ["O", 0.2309, 0.3738, 0.3488], ["B", 0.1425, 0.3577, 0.4184], ["O", 0.3059, 0.9888, 0.2565], ["O", 0.4786, 0.8154, 0.2657], ["B", 0.8083, 0.5009, 0.3896], ["O", 0.1075, 0.7128, 0.0704], ["O", 0.6707, 0.719, 0.965], ["O", 0.8284, 0.3887, 0.3875], ["O", 0.3117, 0.0161, 0.5412], ["B", 0.3878, 0.0571, 0.2962], ["O", 0.4946, 0.4412, 0.0585], ["O", 0.0599, 0.1073, 0.2166], ["O", 0.959, 0.0357, 0.5185], ["Al", 0.909, 0.281, 0.4373], ["O", 0.7619, 0.2274, 0.0302], ["O", 0.8816, 0.5708, 0.3342], ["Al", 0.5682, 0.5567, 0.7469], ["O", 0.003, 0.8434, 0.8497], ["O", 0.0865, 0.2156, 0.6936], ["O", 0.4927, 0.6884, 0.424], ["O", 0.0475, 0.0382, 0.7569], ["B", 0.5645, 0.0395, 0.7993], ["O", 0.9475, 0.812, 0.0998], ["B", 0.6632, 0.4383, 0.5401], ["B", 0.9333, 0.3668, 0.8615], ["O", 0.6147, 0.6974, 0.7415], ["O", 0.8113, 0.8699, 0.9653], ["O", 0.2006, 0.4366, 0.7926], ["O", 0.0081, 0.6995, 0.2607]]}, "structure_after_r2scan": {"lattice_angstrom": [[11.883, -0.18, -0.262], [-0.18, 11.739, -0.181], [-0.262, -0.181, 11.159]], "sites_fractional": [["Al", 0.957, 0.1211, 0.6635], ["O", 0.2266, 0.1961, 0.5119], ["O", 0.7947, 0.7634, 0.3383], ["O", 0.7659, 0.4224, 0.6273], ["B", 0.7072, 0.2006, 0.116], ["Al", 0.8649, 0.9022, 0.8161], ["O", 0.3536, 0.2827, 0.6991], ["B", 0.7811, 0.8803, 0.2993], ["B", 0.8769, 0.3086, 0.072], ["B", 0.9026, 0.0428, 0.4251], ["B", 0.4229, 0.5028, 0.1179], ["O", 0.9373, 0.26, 0.1634], ["O", 0.652, 0.1066, 0.7519], ["O", 0.1709, 0.4022, 0.525], ["O", 0.3445, 0.713, 0.7382], ["Al", 0.5754, 0.9236, 0.2108], ["B", 0.4244, 0.7431, 0.3408], ["O", 0.2361, 0.1135, 0.8134], ["Al", 0.0802, 0.9984, 0.1252], ["B", 0.6355, 0.4022, 0.8813], ["O", 0.1543, 0.3125, 0.0994], ["B", 0.8348, 0.3442, 0.6715], ["O", 0.9314, 0.3763, 0.995], ["O", 0.3117, 0.7555, 0.3489], ["O", 0.9248, 0.0003, 0.0995], ["O", 0.1071, 0.8732, 0.2213], ["O", 0.3164, 0.4357, 0.1479], ["B", 0.3906, 0.9432, 0.5392], ["O", 0.3758, 0.2922, 0.925], ["O", 0.6169, 0.3484, 0.4972], ["B", 0.1456, 0.44, 0.8589], ["O", 0.4192, 0.2384, 0.1713], ["O", 0.8615, 0.6668, 0.9375], ["B", 0.0132, 0.8009, 0.2181], ["O", 0.2044, 0.4576, 0.9682], ["O", 0.6501, 0.7733, 0.5597], ["O", 0.4413, 0.7361, 0.9282], ["O", 0.1464, 0.9713, 0.9979], ["O", 0.6706, 0.9177, 0.3428], ["Al", 0.1296, 0.934, 0.8479], ["B", 0.295, 0.1196, 0.469], ["O", 0.4946, 0.059, 0.2376], ["O", 0.5898, 0.3099, 0.9085], ["B", 0.1369, 0.1287, 0.7602], ["Al", 0.573, 0.8157, 0.9157], ["B", 0.8527, 0.8978, 0.0908], ["B", 0.5228, 0.1866, 0.2194], ["Al", 0.4911, 0.2972, 0.0334], ["Al", 0.4391, 0.7554, 0.0942], ["B", 0.2147, 0.7113, 0.0171], ["O", 0.8426, 0.0433, 0.7479], ["O", 0.5896, 0.2014, 0.1086], ["O", 0.2529, 0.6679, 0.9128], ["O", 0.357, 0.1403, 0.3668], ["O", 0.4715, 0.0854, 0.834], ["O", 0.8848, 0.2585, 0.5991], ["Al", 0.6022, 0.6369, 0.4902], ["O", 0.4446, 0.5147, 0.8094], ["O", 0.2852, 0.7783, 0.0964], ["B", 0.679, 0.7702, 0.6858], ["Al", 0.3507, 0.3327, 0.2707], ["O", 0.4872, 0.9505, 0.479], ["O", 0.0324, 0.4464, 0.8356], ["O", 0.4235, 0.6139, 0.1324], ["O", 0.2285, 0.8735, 0.7601], ["Al", 0.3588, 0.3981, 0.8106], ["Al", 0.8993, 0.1112, 0.2132], ["O", 0.5986, 0.9329, 0.8305], ["Al", 0.6264, 0.9143, 0.4927], ["B", 0.3101, 0.8194, 0.7034], ["O", 0.7634, 0.8868, 0.1698], ["O", 0.3773, 0.858, 0.6164], ["O", 0.7795, 0.8113, 0.7266], ["O", 0.862, 0.3406, 0.793], ["B", 0.2211, 0.3994, 0.0709], ["O", 0.4533, 0.3849, 0.3731], ["B", 0.5474, 0.3249, 0.3972], ["O", 0.5943, 0.5335, 0.6058], ["B", 0.731, 0.0503, 0.6908], ["Al", 0.0871, 0.2641, 0.2252], ["O", 0.5381, 0.874, 0.0634], ["B", 0.8817, 0.6937, 0.3296], ["B", 0.7761, 0.7352, 0.9573], ["O", 0.7069, 0.5352, 0.4481], ["O", 0.8827, 0.1489, 0.3737], ["B", 0.3489, 0.6987, 0.8578], ["O", 0.6724, 0.4956, 0.8429], ["Al", 0.2137, 0.302, 0.629], ["Al", 0.3683, 0.179, 0.812], ["O", 0.7137, 0.005, 0.5806], ["Al", 0.2547, 0.8415, 0.2403], ["O", 0.8782, 0.9573, 0.339], ["Al", 0.9864, 0.7432, 0.9699], ["O", 0.0379, 0.3119, 0.3801], ["O", 0.754, 0.1173, 0.1741], ["O", 0.5782, 0.2359, 0.3229], ["O", 0.2123, 0.3282, 0.3207], ["B", 0.1473, 0.3488, 0.4203], ["O", 0.307, 0.9787, 0.2441], ["O", 0.4747, 0.8091, 0.2503], ["B", 0.8015, 0.5013, 0.3875], ["O", 0.1057, 0.6925, 0.0381], ["O", 0.6694, 0.7167, 0.9728], ["O", 0.8229, 0.3906, 0.3833], ["O", 0.3058, 0.0186, 0.5261], ["B", 0.3845, 0.0549, 0.2851], ["O", 0.5071, 0.4379, 0.0867], ["O", 0.0668, 0.1138, 0.2257], ["O", 0.9524, 0.0372, 0.5332], ["Al", 0.9031, 0.2863, 0.439], ["O", 0.7637, 0.2871, 0.0595], ["O", 0.8729, 0.5786, 0.3405], ["Al", 0.5673, 0.5699, 0.7579], ["O", 0.0002, 0.8443, 0.8525], ["O", 0.0941, 0.2166, 0.6945], ["O", 0.4901, 0.674, 0.4048], ["O", 0.0547, 0.0433, 0.766], ["B", 0.5709, 0.0416, 0.8081], ["O", 0.9409, 0.8041, 0.1154], ["B", 0.6688, 0.4454, 0.55], ["B", 0.9395, 0.3898, 0.8753], ["O", 0.6002, 0.7182, 0.7545], ["O", 0.8131, 0.8662, 0.9645], ["O", 0.213, 0.4146, 0.7667], ["O", 0.9902, 0.7338, 0.3079]]}, "run_times": ["r²SCAN and HSE06 on the channel in our DFT code, 2 runs (3 to 12 atoms): 24 to 45 s each on 16 vCPUs (AMD EPYC, Intel Xeon).", "melt, quench and vibrations of the glass with PET-MAD, 6 runs (125 atoms): 2,730 to 4,845 s each on 4 vCPUs (AMD EPYC).", "r²SCAN relaxation of the glass in our DFT code, 6 runs (125 atoms): 120 to 436 s each on 16 vCPUs (AMD EPYC, Intel Xeon).", "levels of the glass in our DFT code, once with HSE06 and twice with dielectric-dependent PBE0, 6 runs (125 atoms): 251 to 324 s each on 16 vCPUs (AMD EPYC, Intel Xeon).", "melt and quench of the film with PET-MAD, 16 runs (162 atoms): 988 to 3,281 s each on 4 vCPUs (AMD EPYC, Intel Xeon).", "relaxation of the sheet on the film with PET-MAD and D3, 16 runs (198 atoms): 589 to 755 s each on 4 vCPUs (AMD EPYC).", "r²SCAN+rVV10 relaxation of the stack in our DFT code, 16 runs (198 atoms): 75 to 157 s each on 16 vCPUs (AMD EPYC, Intel Xeon)."]}